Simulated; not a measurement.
{"formula": "BaSbO2Cl", "space_group": "Cmcm", "property": "electric field gradients and quadrupole couplings", "method": {"name": "r²SCAN", "program": "dft", "known_error": "In our tests on 74 crystals, 83 quadrupole couplings of various elements lay typically 10% from the measured ones, and within 25% four times in five, though small ones can be far off."}, "notes": ["The gradients are for atoms at rest. Vzz is the tensor's principal value of largest size. A coupling is the size of eQVzz/h, for the isotope's tabulated quadrupole moment Q (Stone, IAEA, INDC(NDS)-0833, 2021).", "Spin–orbit coupling is left out, which can move the gradients at and beside Sb. In our tests it moved some heavy elements' by next to nothing, and Bi's in Bi₂Se₃ by over half.", "The remaining notes are on the crystal's structure and ground state.", "The gap in r²SCAN is typically 20 to 30% too narrow, by our tests."], "caution": "Some of these results are doubtful; see the notes after them.", "values": {"sites": {"Ba": {"Vzz_1e21_V_per_m2": 0.64, "asymmetry": 0.84, "isotope": "137Ba", "quadrupole_coupling_size_MHz": 3.68, "highest_NQR_line_MHz": 2.04}, "Sb": {"Vzz_1e21_V_per_m2": -30.2, "asymmetry": 0.27, "isotope": "121Sb", "quadrupole_coupling_size_MHz": 396, "highest_NQR_line_MHz": 117}, "O": {"Vzz_1e21_V_per_m2": 6.85, "asymmetry": 0.66, "isotope": "17O", "quadrupole_coupling_size_MHz": 4.24, "highest_NQR_line_MHz": 1.19}, "Cl": {"Vzz_1e21_V_per_m2": 0.51, "asymmetry": 0.4, "Vzz_axis": "along a", "isotope": "35Cl", "quadrupole_coupling_size_MHz": 0.998, "highest_NQR_line_MHz": 0.512}}}, "structure": {"cell": {"a": 5.88, "b": 12.924, "c": 5.544}, "sites": [["Ba", "4c", 0, 0.1278, 0.25], ["Sb", "4c", 0, 0.4311, 0.25], ["O", "8e", 0.2837, 0, 0], ["Cl", "4c", 0, 0.7518, 0.25]], "relaxed_in": "r²SCAN", "starting_structure": "a measured one from the Crystallography Open Database"}, "ground_state": {"method": "r²SCAN", "program": "dft", "energy_above_hull_meV_per_atom": 0, "magnetic_order": "none"}, "notes_on_the_results": {"notes": ["By Löwdin's projections, Cl's p orbital along the axis of Vzz holds 1.84 electrons, and the two across it 1.84 each on average. These counts move charge from anions to cations, so they compare only between sites with like neighbours, and to about 0.03 electron. In our tests an imbalance of under 0.2 electron followed the gradient poorly.", "Where the asymmetry is near 1, Vzz's sign and axis say little."]}, "run_times": {"this_property": ["r²SCAN single point with electric field gradients (10 atoms, 200 k-points): 17 s on 4 vCPUs (AMD EPYC).", "r²SCAN single point (10 atoms, 200 k-points): 10 s on 4 vCPUs (AMD EPYC).", "Together these used 1.8 vCPU-minutes."]}}